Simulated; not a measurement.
{"formula": "Sr4RhSb", "space_group": "C2/c", "property": "plasma frequency and Fermi velocity", "method": {"name": "r²SCAN", "program": "The DFT code and BoltzTraP2 26.3.1", "known_error": "In our tests on 28 metals, its plasma frequencies missed the measured ones by 13% in the median and were mostly too high, most of all in the magnets Fe and FeSn, at 1.7 and 2.6 times the measured."}, "notes": ["BoltzTraP2 interpolated the bands from 1048 irreducible k-points. The sums over the Fermi surface are at 300 K, without spin–orbit coupling. The plasma frequency is Drude's, unscreened. All electrons are taken to have one mean free path λ, which isn't calculated. Correlations that make electrons heavier are left out.", "These are the figures of the magnetic order that is given, and can change much with that order."], "caution": "The crystal's structure or ground state is in some doubt; see the notes after the results.", "values": {"plasma_frequency_eV": 1.71, "rms_fermi_velocity_1e5_m_per_s": 3.42, "resistivity_times_mean_free_path_1e-16_ohm_m2": 61.3, "lowest_plasma_frequency_eV": 1.28, "highest_plasma_frequency_eV": 2.11, "resistivity_times_mean_free_path_along_best_axis_1e-16_ohm_m2": 44.3, "resistivity_times_mean_free_path_along_worst_axis_1e-16_ohm_m2": 95.2, "spin_polarisation_of_current_percent": 17}, "structure": {"cell": {"a": 9.988, "b": 14.675, "c": 6.984, "beta": 121.51}, "sites": [["Sr", "8f", 0.117, 0.1725, 0.0854], ["Sr", "8f", 0.2198, 0.4423, 0.2957], ["Rh", "4e", 0, 0.0005, 0.25], ["Sb", "4e", 0, 0.6329, 0.25]], "relaxed_in": "r²SCAN", "starting_structure": "a calculated one from the Alexandria database"}, "ground_state": {"method": "r²SCAN", "program": "dft", "energy_above_hull_meV_per_atom": 57, "magnetic_order": "ferromagnetic", "kind_of_order_is_decided_in_this_method": false}, "notes_on_the_results": {"notes": ["The plasma frequency is 2.11 eV along c, 1.64 normal to the bc plane and 1.28 along b, with a root mean square of 1.71.", "The resistivity times λ is 44.3 × 10⁻¹⁶ Ω m² at 3° from c, 63.0 at 3° from the normal to the bc plane and 95.2 along b, with a harmonic mean of 61.3.", "The mean plasma frequency is 1.31 eV for the majority spin and 1.10 eV for the minority spin, which add in squares. In these sums the two spins have 0.16 and 0.19 states per eV and atom, with root-mean-square velocities of 3.85 and 3.00 × 10⁵ m/s. With one relaxation time, the current's spin polarisation is 17%, in favour of the majority spin.", "The remaining notes are on the crystal's structure and ground state.", "DFT often gives a metal weak moments that the real one lacks, so this one's may not be real."]}, "run_times": {"this_property": ["r²SCAN single point with band energies, 8 runs (12 atoms, 245 k-points, spin-polarised): from 66 s (bands at 53 k-points) to 2.0 min (bands at 524 k-points) on 16 vCPUs (AMD EPYC), summing to 12 min.", "BoltzTraP2, band interpolation and Boltzmann transport, 4 runs (12 atoms, 11 bands): from 4 s (53 irreducible k-points) to 7 s (1,048 irreducible k-points) on 4 vCPUs (AMD EPYC), summing to 20 s.", "Together these used 3.3 vCPU-hours."]}}